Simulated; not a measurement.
{"formula": "BaMnBr6", "space_group": "C2/c", "property": "refractive index and optical absorption", "method": {"name": "r²SCAN+U+rVV10 by independent particles, moved to HSE06's gap, without excitons, local fields, phonons or spin–orbit coupling", "program": "dft", "known_error": "We have no test on magnets, and in our tests on 54 other crystals with direct gaps over 1.2 eV, it missed the refractive index measured below the gap by 3% on average."}, "notes": ["HSE06 can hold up moments and open a false gap in a compound that is really a metal, as many with one d electron or a mixed valence are.", "The onsets share the error of HSE06's gap. In our tests on 44 magnetic insulators of 3d metals, HSE06 missed the measured gap, mostly an edge of absorption, by 0.7 eV on average, and was usually too wide.", "The remaining notes are on the crystal's structure and ground state.", "In our tests on five chlorides and bromides, the gap in r²SCAN with a U was up to 1.5 eV too narrow.", "r²SCAN+U+rVV10 can choose the wrong magnetic order, or give one to a crystal that really has none."], "caution": "Some of these results are doubtful; see the notes after them.", "values": {"refractive_index_at_long_wavelengths": 2.69, "electronic_permittivity": 7.23, "refractive_index_at_589_nm": 1.43, "refractive_index_at_589_nm_by_polarisation": {"along b": 1.08, "at 5° from a": 1.49, "nearly perpendicular to the ab plane": 1.65}, "birefringence_at_long_wavelengths": 0.4, "birefringence_at_589_nm": 0.567, "abbe_number": null, "onset_of_direct_absorption_at_1_per_μm_eV": 0.91, "onset_above_band_gap_eV": 0.12, "onset_of_direct_absorption_at_10_per_μm_eV": 1.23, "direct_absorption_at_589_nm_per_μm": 20, "efficiency_of_an_ideal_solar_cell_0.5_μm_thick_by_direct_absorption_percent": 23.9}, "structure": {"cell": {"a": 9.97, "b": 9.1, "c": 10.874, "beta": 91.75}, "sites": [["Ba", "4e", 0, 0.5294, 0.25], ["Mn", "4c", 0.25, 0.25, 0], ["Br", "8f", 0.0163, 0.1885, 0.9397], ["Br", "8f", 0.1939, 0.4835, 0.5034], ["Br", "8f", 0.1967, 0.2238, 0.2214]], "relaxed_in": "r²SCAN+U+rVV10 (U = 1.7 eV on Mn)", "starting_structure": "a guess, made by putting other elements into another crystal's structure, and relaxing or resizing it with learned potentials"}, "ground_state": {"method": "r²SCAN+U+rVV10", "program": "dft", "energy_above_hull_meV_per_atom": 80, "magnetic_order": "ferromagnetic"}, "notes_on_the_results": {"notes": ["Every transition is moved up by 0.45 eV, which makes the least direct gap 0.88 eV, as in HSE06. The band gap in HSE06 is 0.79 eV, and without phonons nothing is absorbed between the two.", "The transition across r²SCAN+U+rVV10's least direct gap, at Γ, is weak: its Kane energy 2|p|²/m is 0.14 eV, as a mean over polarisations. That is summed over the 2 transitions within about 0.03 eV of the lowest. The first transition at that point whose mean Kane energy is 1 eV or more lies 2.54 eV higher.", "Some polarisation reaches 1 per μm at 0.89 eV, and at 1.10 eV all of them do, a spread of 0.22 eV. The first polarisation lies along b and the last nearly perpendicular to the ab plane, 90° apart.", "Up to 8 eV, the mean ε₂, smoothed by 0.1 eV, has peaks of 8.5 at 1.6 eV and 4.5 at 4.0 eV.", "Light of 589 nm lies above the direct gap, so the index there is the real part of a complex one, which we haven't tested and which can change fast with the wavelength. The mean index rises by 0.0438 from 656 to 486 nm, for an Abbe number of 9.8, which doesn't count, since the crystal absorbs at or near those wavelengths.", "Sunlight (AM1.5G) offers 55.2 mA/cm² above the band gap of 0.79 eV, of which a film 500 nm thick on a mirror, with no reflection at its front, absorbs 51.5 by direct transitions. With only the radiative loss of a perfect absorber with that gap, a film's efficiency would be 23.9%. That is as uncertain as the absorption near the edge.", "The shift exceeds the gap that it corrects, so the strength of the absorption near the edge is uncertain. Where that absorption is strong, the index is uncertain too, even at long wavelengths. In a magnet one shift for all transitions is crude, and those within an ion's own shell, which colour many such crystals, are missing."]}, "run_times": {"this_property": ["HSE06 single point with band energies, 2 runs (16 atoms, 16 k-points, bands at 4 k-points, spin-polarised): 49 to 69 s each on 16 vCPUs (Intel Xeon).", "PBEsol+U single point, 6 runs (16 atoms, 9 k-points, spin-polarised): 6 to 17 s each on 4 vCPUs (Intel Xeon), summing to 74 s.", "PBEsol+U search for the lowest filling of the orbitals (16 atoms, 9 k-points, spin-polarised, light settings): 11 s on 4 vCPUs (Intel Xeon).", "r²SCAN+U+rVV10 single point with independent-particle optics (16 atoms, 100 k-points, 50-point k-mesh for the optics, 176 bands, k·p interpolation between the k-points, spin-polarised): 1.8 min on 16 vCPUs (Intel Xeon).", "r²SCAN+U+rVV10 single point with independent-particle optics (16 atoms, 100 k-points, 1 k-point for the optics, 42 empty bands, spin-polarised): 54 s on 16 vCPUs (AMD EPYC).", "Together these used 81 vCPU-minutes."]}}